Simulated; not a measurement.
{"formula": "CsRbSiTe3", "space_group": "C2/m", "property": "effective masses", "method": {"name": "r²SCAN+rVV10 without spin–orbit coupling or phonons, as the bare bands' conductivity masses, averaged over each edge's carriers at 300 K", "program": "The DFT code and BoltzTraP2 26.3.1", "known_error": "In our tests against HSE06 with spin–orbit coupling, r²SCAN's mean masses were 8% off for the electrons of 12 semiconductors and 13% off for the holes of nine, which were mostly too light."}, "notes": ["A carrier's mass is the harmonic mean over directions.", "The distance to the next band is the least at one k-point, among the states within 0.1 eV of the edge.", "Coordinates of k are in the reciprocal axes of the conventional cell.", "The remaining notes are on the crystal's structure and ground state.", "Without spin–orbit coupling, a narrow gap in r²SCAN+rVV10 of a compound of Sb, Te, Hg or Tl can be too wide as well as too narrow."], "structure": {"cell": {"a": 14.75, "b": 7.671, "c": 10.776, "beta": 124.48}, "sites": [["Cs", "4i", 0.2, 0, 0.8264], ["Rb", "4i", 0.4115, 0, 0.6329], ["Si", "4i", 0.1196, 0, 0.187], ["Te", "4g", 0, 0.2462, 0], ["Te", "4i", 0.1112, 0, 0.4082], ["Te", "4i", 0.305, 0, 0.2392]], "relaxed_in": "r²SCAN+rVV10", "starting_structure": "a calculated one from the Open Quantum Materials Database"}, "values": {"electron_mass_mₑ": 0.9, "electron_masses_by_direction_mₑ": {"along b": 0.67, "at 18° from [101]": 0.69, "at 3° from [10−1]": 2.5}, "electron_density_of_states_mass_mₑ": 1.0, "effective_density_of_conduction_states_at_300_K_per_cm3": 2.5e+19, "conduction_bottom_at": "zone-boundary point k = (1, 0, −0.5)", "distance_to_the_next_conduction_band_eV": 1.03, "hole_mass_mₑ": 1.5, "hole_masses_by_direction_mₑ": {"along b": 1.1, "normal to the ab plane": 1.4, "along a": 3.7}, "hole_density_of_states_mass_mₑ": 1.7, "effective_density_of_valence_states_at_300_K_per_cm3": 5.4e+19, "valence_top_at": "Γ", "distance_to_the_next_valence_band_eV": 0.07}, "ground_state": {"method": "r²SCAN+rVV10", "program": "dft", "energy_above_hull_meV_per_atom": 6, "magnetic_order": "none"}, "run_times": {"this_property": ["r²SCAN+rVV10 single point with band energies, 5 runs (12 atoms, 24 k-points): from 7 s (bands at 35 k-points) to 78 s (bands at 320 k-points) on 16 vCPUs (Intel Xeon), summing to 2.8 min.", "BoltzTraP2, band interpolation and Boltzmann transport (12 atoms, 6 bands, 492 irreducible k-points): 4 s on 4 vCPUs (Intel Xeon).", "Together these used 45 vCPU-minutes."]}}